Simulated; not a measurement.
{"formula": "C16H12BrNO5S", "space_group": "P-1", "property": "orbital make-up of the electronic states", "method": {"name": "r²SCAN+rVV10, with Löwdin's projections of the states", "program": "our DFT code", "known_error": "In our tests on 61 crystals, our DFT code and VASP agreed within 0.05 eV on a centre and 1 point on a share nine times in ten, but another choice of orbitals often changes a share by 10 to 60% of itself, and typically moves a centre by 0.1 eV, or by 0.3 for an early metal's d and 0.7 for a metal's p."}, "notes": ["Our DFT code projects the states on free atoms' orbitals, made orthogonal by Löwdin's method, and our own script averages over energy, so counts and shares are approximate.", "A shell's centre is the mean energy of the middle 80% of its filled states, over all its element's atoms, and its marks are the means around their 10% and 90% points. Its count includes its share of the bonds, so a formally empty shell has one too.", "Energies are from the valence-band top, and states are counted down to −12 eV. A shell may have gaps between its marks, so its centre is a mean and needn't be a level. Weight in a distant band can pull a mark far out, and the centre too.", "The shares of the highest filled and the lowest empty state are means over any states that are degenerate with them. Those within 0.3 eV can differ, since a flatter band nearby can outweigh that state.", "The rest of the states lies in shells that aren't named, such as most elements' outer s, or in no orbital, as between the atoms.", "These states are calculated without spin–orbit coupling, which would split Br 4p.", "The remaining notes are on the crystal's structure and ground state.", "In a crystal of molecules, the gap in r²SCAN+rVV10 was typically 35 to 45% narrower than by G₀W₀ in our tests."], "caution": "Some of these results are doubtful; see the notes after them.", "values": {"filled_shells": {"C 2p": {"electrons_per_atom": 2.7, "centre_eV": -5.01, "lower_mark_eV": -9.6, "upper_mark_eV": -1.2}, "H 1s": {"electrons_per_atom": 0.7, "centre_eV": -5.6, "lower_mark_eV": -9.7, "upper_mark_eV": -3.1}, "O 2p": {"electrons_per_atom": 4.6, "centre_eV": -3.9, "lower_mark_eV": -7.6, "upper_mark_eV": -1.2}, "N 2p": {"electrons_per_atom": 3.5, "centre_eV": -5.25, "lower_mark_eV": -10.1, "upper_mark_eV": -0.7}, "S 3p": {"electrons_per_atom": 1.6, "centre_eV": -7.68, "lower_mark_eV": -10.9, "upper_mark_eV": -4.3}, "Br 4p": {"electrons_per_atom": 5.0, "centre_eV": -2.31, "lower_mark_eV": -5.4, "upper_mark_eV": -0.8}}, "shares_within_0.3_eV_of_the_valence_band_top_percent": {"C 2p": 52, "N 2p": 20, "Br 4p": 18, "O 2p": 6, "H 1s": 1, "the rest": 2}, "shares_within_0.3_eV_of_the_conduction_band_bottom_percent": {"C 2p": 73, "O 2p": 19, "H 1s": 2, "N 2p": 1, "the rest": 4}, "shares_of_the_highest_filled_state_percent": {"C 2p": 54, "Br 4p": 22, "N 2p": 17, "O 2p": 4, "the rest": 2}, "shares_of_the_lowest_empty_state_percent": {"C 2p": 75, "O 2p": 18, "H 1s": 2, "N 2p": 1, "the rest": 4}}, "structure": {"cell": {"a": 5.254, "b": 11.633, "c": 12.675, "alpha": 88.6, "beta": 79.01, "gamma": 83.1}, "sites": [["C", "2i", 0.0075, 0.3834, 0.1514], ["C", "2i", 0.056, 0.2589, 0.1345], ["C", "2i", 0.0626, 0.5828, 0.1342], ["C", "2i", 0.0945, 0.7925, 0.3861], ["C", "2i", 0.1305, 0.6791, 0.4229], ["C", "2i", 0.1688, 0.7928, 0.7913], ["C", "2i", 0.1594, 0.4691, 0.1078], ["C", "2i", 0.1804, 0.3897, 0.7992], ["C", "2i", 0.2107, 0.8792, 0.4262], ["C", "2i", 0.2369, 0.5901, 0.7819], ["C", "2i", 0.2832, 0.6511, 0.5], ["C", "2i", 0.3094, 0.9765, 0.7985], ["C", "2i", 0.3335, 0.4754, 0.7568], ["C", "2i", 0.3627, 0.8528, 0.5039], ["C", "2i", 0.3977, 0.7387, 0.5396], ["C", "2i", 0.4574, 0.0458, 0.8572], ["H", "2i", 0.0268, 0.1849, 0.6731], ["H", "2i", 0.0387, 0.6117, 0.3923], ["H", "2i", 0.0942, 0.8366, 0.7239], ["H", "2i", 0.1806, 0.9674, 0.3974], ["H", "2i", 0.254, 0.2999, 0.7814], ["H", "2i", 0.3099, 0.563, 0.5291], ["H", "2i", 0.3457, 0.4454, 0.0553], ["H", "2i", 0.3241, 0.0882, 0.9258], ["H", "2i", 0.3908, 1.01, 0.1123], ["H", "2i", 0.4519, 0.9184, 0.5379], ["H", "2i", 0.5399, 0.1118, 0.8035], ["H", "2i", 0.5228, 0.4519, 0.7074], ["O", "2i", 0.2215, 0.0067, 0.7196], ["O", "2i", 0.2304, 0.2019, 0.0749], ["O", "2i", 0.2786, 0.8713, 0.8466], ["O", "2i", 0.2718, 0.4059, 0.3773], ["O", "2i", 0.298, 0.1948, 0.3402], ["N", "2i", 0.3574, 0.6914, 0.7541], ["S", "2i", 0.4209, 0.2943, 0.3585], ["Br", "2i", 0.2597, 0.7034, 0.076]], "relaxed_in": "r²SCAN+rVV10", "starting_structure": "a measured one from the Crystallography Open Database"}, "ground_state": {"method": "r²SCAN+rVV10", "program": "our DFT code", "energy_above_hull_meV_per_atom": 287, "magnetic_order": "none"}, "notes_on_the_results": {"notes": ["What a shell has below the lowest energy that is counted, as in the 2s bands of N, O and F, is left out, so its count can be short. That limit may run through a band here, so the marks and centres of N 2p and S 3p may depend on it.", "The remaining notes are on the crystal's structure and ground state.", "Its volume ends 5% smaller than in the measured structure from which it began. The calculation leaves out thermal and zero-point expansion."]}, "run_times": {"this_property": ["Our DFT code, r²SCAN+rVV10 single point with density of states (72 atoms, 45 k-points, 275-point k-mesh for the density of states): 2.4 min on 16 vCPUs (AMD EPYC)."]}}